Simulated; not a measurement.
{"material": "amorphous SiO₂/largely crystalline HfO₂ with an oxide layer of 75% C and 25% Lu", "family": "dipole layers between amorphous silica and largely crystalline hafnia", "design": {"dopant": "Lu", "codopant": "C", "share": 75}, "added_cations_1e14_per_cm2": {"C": 5.44, "Lu": 1.81}, "method": "Learned potentials made this structure. NEP89 quenched the two films, and PET-MAD relaxed them, and then, with every mass set to 25 u, melted the middle of the stack at 5000 K, held it at 3200 K for 4.5 ps, cooled it to 1400 K in 9 ps and then to 100 K, and relaxed it. r²SCAN at 500 eV (PAW, Γ point, dipole correction) then relaxed it for up to 12 steps, towards 0.12 eV/Å. Atoms tagged 0 stayed where the potentials put them, and those tagged 2 moved as one body. The undoped stacks' and crystalline oxides' values were calculated beforehand in the DFT code, with the same PAW files. A threshold shift is the vacuum step of a blank, which is the same stack with a layer of HfO₂, less this stack's. In trials with C alone, no chain of bonds joined the silica to the hafnia in 12 of 16 cells. The shift of such a cell is that of two separate faces with the oxide between them, and not of a bonded gate stack. About half of the carbon was free CO₂.", "check_against_measurements": "This method missed its check: for six elements, differences between mean shifts were 0.32 V off, where 0.25 was allowed and predicting no change gives 0.44. That supports a large change's direction, and not its size. The other quantities are unchecked. No measured shift was compared for C. No measured shift was compared for Lu.", "limits": "There is no silicon channel, gate metal or fixed charge, and the layer was put at the interface by hand. The potentials have no explicit long-range electrostatics. PET-MAD's energies favour large dipoles more than r²SCAN's do, so it probably exaggerates differences between layers. The slab's free faces can set its gap. The melt's height is fixed by an assumed volume for each oxide, which the added thickness mostly repeats.", "note": "This is one small glass. Its step scatters from glass to glass by 0.6 to 1.2 V, depending on the layer, so only the mean of many is a prediction. A state's shares are as the DFT code divides it among the atoms, and another division would give other shares.", "zero_of_the_shifts": "The blank only adds HfO₂ to HfO₂, which should shift nothing, yet its vacuum step lies 0.26 ± 0.05 V from that of the stack with no layer, for an unknown cause. So the zero of these shifts is unsure by about that much, and those from the blank were mostly more negative than the measured ones.", "threshold_shift_of_all_cells_V": {"mean": -0.466, "standard_error": 0.112, "cells": 119, "mean_from_the_stack_with_no_layer": -0.196}, "r2SCAN": {"vacuum_step_hafnia_less_silica_eV": -2.681, "slab_gap_eV": 3.32, "highest_filled_state_shares": {"O": 0.9, "Si": 0.03, "Hf": 0.0, "C": 0.0, "Lu": 0.06}, "lowest_empty_state_shares": {"O": 0.4, "Si": 0.0, "Hf": 0.59, "C": 0.0, "Lu": 0.0}, "threshold_shift_V": 0.757, "largest_force_left_eV_per_angstrom": 1.089, "dopants": {"C": {"effective_coordination_number": 2.3, "oxygen_bond_angstrom": 1.2, "share_of_its_oxygens_on_Si": 0.0, "share_of_its_oxygens_on_Hf": 0.43}, "Lu": {"effective_coordination_number": 4.77, "oxygen_bond_angstrom": 2.17, "share_of_its_oxygens_on_Si": 0.25, "share_of_its_oxygens_on_Hf": 0.42}}, "Si_O_Si_bridges": 46, "oxygens_on_one_Si": 4, "O_O_bonds": 0}, "structure_from_the_learned_potentials": {"cell_angstrom": [10.5, 10.5, 30.0], "elements": "O O O O O Si O Si O O O O Si O Si O Si O Si O O O O Si O Si Si Si O Si O O O Si O Si Si O Si Si O O Si O O Si O Si O O O O O O O Si Si O O O O Si O O O O O O Si O O Si O O O O Hf O Hf Hf Hf Hf O O O O O O O Hf O O O O O O Hf O Hf Hf O O O O O O Hf O O O O Hf O Hf O O O Hf O Hf O O O O Hf O O O O O Hf Hf Hf O O Hf Hf O O Hf O Hf Hf Hf C O O C O Lu O O O O C O O Lu C C O O O O O O C", "tags": "11101000101010011001111111101001000111111101001000110011101000000100001011211122222121222121112122121111212211212121222222112212221211111211211211111111111111111111111", "positions_angstrom": [[4.111, 2.045, 10.143], [2.666, 7.576, 9.769], [4.785, 6.772, 11.019], [7.817, 4.798, 8.017], [10.226, 1.592, 11.826], [1.522, 1.25, 6.266], [5.402, 3.393, 7.76], [4.64, 0.647, 6.397], [6.205, 9.924, 13.095], [2.52, 8.545, 5.446], [3.837, 4.87, 9.706], [1.077, 5.396, 6.747], [4.313, 0.559, 9.503], [9.558, 6.74, 7.978], [8.636, 4.002, 6.861], [9.547, 0.932, 9.353], [2.377, 9.378, 14.238], [3.071, 0.876, 6.152], [10.462, 2.067, 8.62], [3.597, 9.348, 13.116], [0.988, 8.888, 13.494], [7.332, 6.331, 9.818], [4.394, 1.3, 12.664], [0.336, 5.633, 11.298], [0.647, 2.931, 9.809], [10.296, 8.538, 12.468], [4.751, 10.26, 12.389], [1.106, 8.886, 6.164], [6.757, 5.815, 12.446], [4.436, 5.568, 5.765], [0.708, 10.421, 5.703], [9.814, 5.44, 10.032], [4.964, 9.688, 5.764], [10.241, 6.297, 6.559], [1.336, 2.779, 5.661], [7.501, 9.39, 12.254], [3.35, 6.251, 10.441], [8.046, 0.163, 11.38], [3.834, 2.521, 11.731], [9.572, 0.414, 10.897], [2.58, 8.478, 15.573], [10.348, 6.965, 12.092], [2.011, 4.146, 6.293], [10.386, 9.515, 11.143], [1.316, 8.785, 7.79], [4.153, 4.334, 8.245], [2.217, 2.546, 11.906], [5.995, 3.208, 6.236], [0.04, 7.7, 5.781], [4.352, 5.691, 7.386], [1.977, 5.728, 11.186], [8.806, 8.86, 13.111], [7.597, 3.036, 6.13], [9.241, 5.176, 5.892], [2.907, 10.254, 9.285], [0.721, 2.83, 11.431], [6.448, 6.703, 11.157], [9.753, 3.099, 7.602], [6.952, 8.233, 11.327], [5.626, 4.54, 5.371], [3.855, 8.33, 7.685], [4.02, 8.399, 6.055], [4.667, 7.1, 5.319], [5.421, 1.825, 5.632], [1.115, 1.322, 7.811], [4.96, 10.164, 10.743], [2.792, 3.655, 7.646], [5.012, 0.698, 7.982], [2.661, 8.774, 8.707], [3.067, 4.83, 5.251], [4.563, 3.836, 12.223], [8.626, 5.834, 8.947], [10.076, 0.945, 16.359], [5.84, 0.551, 21.156], [2.292, 2.016, 24.748], [6.321, 5.021, 15.802], [4.186, 4.751, 20.662], [2.172, 0.392, 14.809], [7.542, 8.413, 24.321], [2.29, 5.827, 23.225], [0.541, 8.414, 24.323], [0.542, 3.163, 24.323], [7.542, 6.94, 22.933], [7.27, 4.27, 19.301], [0.541, 9.665, 22.738], [7.593, 1.499, 19.366], [0.542, 1.692, 22.933], [5.792, 7.268, 24.747], [0.542, 4.415, 22.74], [2.546, 4.219, 18.045], [9.289, 9.707, 24.694], [0.74, 4.19, 19.414], [5.323, 3.046, 20.837], [7.023, 6.601, 18.281], [9.29, 2.016, 24.746], [9.368, 0.225, 21.176], [4.042, 8.413, 24.324], [7.54, 1.69, 22.932], [9.046, 1.016, 18.028], [5.791, 5.827, 23.225], [1.666, 6.086, 18.156], [4.304, 5.297, 18.742], [5.807, 5.849, 21.112], [4.61, 3.059, 15.037], [2.291, 7.266, 24.749], [9.407, 5.933, 20.884], [5.79, 0.578, 23.222], [9.291, 7.266, 24.748], [7.769, 8.169, 20.546], [2.979, 3.118, 19.924], [4.039, 4.413, 22.742], [0.473, 10.007, 20.022], [7.541, 9.664, 22.737], [4.055, 1.436, 20.565], [4.039, 9.663, 22.74], [1.508, 10.043, 18.13], [2.289, 9.708, 24.697], [2.29, 0.578, 23.223], [0.542, 6.941, 22.934], [9.291, 0.578, 23.222], [5.791, 2.017, 24.747], [5.79, 4.459, 24.699], [9.179, 9.792, 18.871], [4.235, 0.281, 18.962], [7.541, 3.162, 24.323], [4.041, 1.691, 22.934], [9.308, 3.0, 21.167], [4.041, 6.94, 22.937], [7.539, 4.414, 22.74], [2.288, 4.458, 24.7], [7.402, 2.926, 20.732], [9.291, 5.827, 23.224], [7.536, 6.332, 20.15], [7.33, 0.195, 16.622], [8.748, 3.297, 16.998], [7.551, 10.035, 20.482], [6.083, 4.995, 17.687], [9.291, 4.456, 24.696], [2.064, 0.833, 21.01], [1.48, 0.843, 16.587], [5.792, 9.708, 24.696], [0.639, 2.708, 20.708], [0.755, 6.147, 20.068], [4.041, 3.162, 24.324], [9.554, 3.822, 16.334], [10.331, 4.355, 15.683], [6.104, 9.551, 18.907], [6.844, 9.682, 16.291], [8.539, 1.004, 14.168], [2.247, 8.091, 17.584], [3.358, 4.584, 16.112], [2.41, 5.721, 21.089], [4.166, 8.638, 18.363], [7.559, 2.983, 13.494], [9.58, 7.388, 16.117], [8.807, 6.804, 15.501], [4.611, 3.207, 17.286], [5.839, 4.5, 13.724], [8.047, 1.971, 13.812], [4.858, 9.621, 18.749], [10.35, 7.982, 16.76], [1.835, 2.642, 17.148], [6.375, 8.696, 15.951], [0.156, 4.208, 12.097], [0.966, 8.114, 19.815], [0.112, 1.516, 19.182], [4.209, 3.587, 16.079]]}, "structure_after_r2SCAN": {"cell_angstrom": [10.5, 10.5, 30.0], "elements": "O O O O O Si O Si O O O O Si O Si O Si O Si O O O O Si O Si Si Si O Si O O O Si O Si Si O Si Si O O Si O O Si O Si O O O O O O O Si Si O O O O Si O O O O O O Si O O Si O O O O Hf O Hf Hf Hf Hf O O O O O O O Hf O O O O O O Hf O Hf Hf O O O O O O Hf O O O O Hf O Hf O O O Hf O Hf O O O O Hf O O O O O Hf Hf Hf O O Hf Hf O O Hf O Hf Hf Hf C O O C O Lu O O O O C O O Lu C C O O O O O O C", "tags": "11101000101010011001111111101001000111111101001000110011101000000100001011211122222121222121112122121111212211212121222222112212221211111211211211111111111111111111111", "positions_angstrom": [[4.035, 2.035, 10.122], [2.636, 7.562, 9.756], [4.773, 6.784, 10.979], [7.817, 4.798, 8.017], [10.154, 1.584, 11.811], [1.522, 1.25, 6.266], [5.402, 3.393, 7.76], [4.64, 0.647, 6.397], [6.252, 9.99, 13.064], [2.52, 8.545, 5.446], [3.824, 4.867, 9.704], [1.077, 5.396, 6.747], [4.323, 0.568, 9.469], [9.558, 6.74, 7.978], [8.636, 4.002, 6.861], [9.524, 0.94, 9.32], [2.592, 9.094, 13.92], [3.071, 0.876, 6.152], [10.462, 2.067, 8.62], [3.726, 9.124, 12.74], [1.086, 8.788, 13.334], [7.339, 6.39, 9.782], [4.311, 1.199, 12.586], [0.318, 5.612, 11.269], [0.646, 2.919, 9.816], [10.314, 8.531, 12.374], [4.835, 10.224, 12.242], [1.106, 8.886, 6.164], [6.725, 5.762, 12.358], [4.436, 5.568, 5.765], [0.708, 10.421, 5.703], [9.801, 5.387, 10.011], [4.964, 9.688, 5.764], [10.241, 6.297, 6.559], [1.336, 2.779, 5.661], [7.537, 9.402, 12.245], [3.329, 6.246, 10.425], [8.035, 0.14, 11.317], [3.734, 2.444, 11.709], [9.554, 0.41, 10.848], [2.907, 8.039, 15.106], [10.287, 6.957, 12.015], [2.011, 4.146, 6.293], [10.388, 9.518, 11.066], [1.316, 8.785, 7.79], [4.153, 4.334, 8.245], [2.129, 2.442, 11.949], [5.995, 3.208, 6.236], [0.04, 7.7, 5.781], [4.352, 5.691, 7.386], [1.961, 5.727, 11.191], [8.871, 8.926, 13.095], [7.597, 3.036, 6.13], [9.241, 5.176, 5.892], [2.927, 10.233, 9.327], [0.665, 2.807, 11.432], [6.434, 6.705, 11.111], [9.753, 3.099, 7.602], [6.95, 8.213, 11.39], [5.626, 4.54, 5.371], [3.855, 8.33, 7.685], [4.02, 8.399, 6.055], [4.667, 7.1, 5.319], [5.421, 1.825, 5.632], [1.115, 1.322, 7.811], [5.123, 10.209, 10.623], [2.792, 3.655, 7.646], [5.012, 0.698, 7.982], [2.661, 8.774, 8.707], [3.067, 4.83, 5.251], [4.389, 3.789, 12.226], [8.626, 5.834, 8.947], [10.412, 0.657, 15.857], [6.271, 0.349, 20.68], [2.744, 1.808, 24.254], [6.907, 4.71, 15.495], [4.633, 4.569, 20.166], [2.565, 0.082, 14.582], [7.994, 8.206, 23.827], [2.742, 5.619, 22.732], [0.993, 8.207, 23.83], [0.994, 2.955, 23.829], [7.994, 6.732, 22.439], [7.766, 4.097, 18.9], [0.993, 9.457, 22.245], [7.99, 1.286, 18.915], [0.994, 1.484, 22.44], [6.244, 7.061, 24.253], [0.994, 4.207, 22.247], [2.985, 4.005, 17.559], [9.741, 9.5, 24.201], [1.175, 3.986, 18.952], [5.768, 2.862, 20.348], [7.562, 6.426, 17.864], [9.742, 1.808, 24.253], [9.816, 0.061, 20.682], [4.494, 8.205, 23.831], [7.992, 1.483, 22.439], [9.377, 0.828, 17.5], [6.242, 5.619, 22.731], [2.13, 5.863, 17.687], [4.755, 5.115, 18.26], [6.239, 5.694, 20.629], [5.311, 2.528, 14.856], [2.743, 7.059, 24.256], [9.87, 5.694, 20.454], [6.242, 0.37, 22.729], [9.743, 7.059, 24.255], [8.446, 7.987, 20.064], [3.404, 2.942, 19.448], [4.491, 4.205, 22.248], [0.873, 9.796, 19.491], [7.993, 9.456, 22.244], [4.512, 1.252, 20.064], [4.491, 9.455, 22.246], [1.94, 9.879, 17.675], [2.741, 9.5, 24.204], [2.742, 0.37, 22.73], [0.993, 6.734, 22.44], [9.743, 0.371, 22.728], [6.243, 1.81, 24.254], [6.242, 4.251, 24.206], [9.591, 9.62, 18.369], [4.706, 0.042, 18.5], [7.993, 2.955, 23.83], [4.493, 1.483, 22.441], [9.76, 2.778, 20.707], [4.493, 6.732, 22.443], [7.991, 4.206, 22.246], [2.74, 4.25, 24.206], [7.856, 2.716, 20.279], [9.743, 5.62, 22.731], [8.019, 6.173, 19.752], [7.635, -0.092, 16.246], [9.166, 3.046, 16.642], [8.001, 9.824, 20.005], [6.585, 4.838, 17.327], [9.742, 4.249, 24.203], [2.507, 0.645, 20.506], [1.793, 0.749, 16.206], [6.244, 9.501, 24.203], [1.066, 2.463, 20.186], [1.2, 5.923, 19.598], [4.493, 2.955, 23.831], [9.815, 3.542, 15.791], [10.428, 4.09, 14.991], [6.51, 9.219, 18.55], [7.134, 9.406, 15.896], [8.362, 1.387, 14.073], [2.608, 7.888, 17.143], [4.101, 4.232, 15.622], [2.866, 5.545, 20.601], [4.558, 8.404, 17.917], [7.281, 2.942, 12.715], [9.954, 7.193, 15.691], [9.186, 6.679, 15.006], [4.949, 2.814, 17.056], [5.731, 4.507, 13.624], [7.819, 2.146, 13.398], [5.273, 9.356, 18.329], [10.718, 7.716, 16.408], [2.102, 2.617, 16.573], [6.642, 8.43, 15.553], [0.139, 4.201, 12.09], [1.358, 7.897, 19.297], [0.511, 1.33, 18.616], [4.808, 3.121, 15.801]]}, "run_times": ["melt and quench of 2 cells with the learned potential PET-MAD, 64 runs (167 atoms): 2,391 to 5,762 s each on 4 vCPUs (AMD EPYC, Intel Xeon).", "r²SCAN relaxation, 122 runs (167 atoms): 195 to 1,183 s each on 16 vCPUs (AMD EPYC, Intel Xeon).", "HSE06 single point, 4 runs (167 atoms): 502 to 599 s each on 16 vCPUs (AMD EPYC).", "r²SCAN relaxation (167 atoms): 534 s on 16 vCPUs (AMD EPYC)."]}